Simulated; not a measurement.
{"material": "amorphous Si₆₅B₃₅ oxynitride with 21% N", "nominal_atomic_percent": {"B": 13.2, "N": 13.08, "O": 49.21, "Si": 24.51}, "how_its_cells_were_made": "The learned potential PET-MAD-S 1.6 cooled 6 melts of about 99 atoms (starting temperature 3800 to 4400 K) at 100 to 120 K/ps, with its pressure corrected to DFT's, to 45% of their starting temperature, and then to 300 K in a few ps. VASP, in r²SCAN+rVV10 without spin, then relaxed each glass's atoms and volume at 0 K. Springs kept the hot anions from pairing. So fast a quench leaves more disorder than a real glass has, and the composition may really crystallise or unmix.", "cell": "Number 6 of 6. One cell's values scatter about the glass's.", "atoms_in_the_cell": {"B": 13, "N": 13, "O": 48, "Si": 24}, "structure": {"method": "A learned potential's quench, last relaxed in r²SCAN+rVV10 by our DFT code.", "cubic_cell_side_angstrom": 10.867, "positions_angstrom": {"B": [[5.97, 10.12, 6.79], [3.28, 10.74, 6.43], [2.91, 2.87, 4.87], [0.96, 5.46, 8.77], [1.54, 1.55, 6.63], [8.22, 6.57, 8.92], [0.78, 2.73, 1.48], [9.49, 7.64, 10.69], [0.33, 2.83, 4.99], [1.22, 9.31, 5.92], [8.07, 0.44, 8.01], [2.86, 9.24, 4.26], [10.02, 1.46, 6.58]], "N": [[6.73, 0.04, 7.74], [2.02, 3.32, 1.1], [4.63, 10.68, 6.86], [7.98, 6.65, 7.51], [0.09, 5.71, 7.62], [4.56, 1.76, 1.39], [4.94, 9.82, 0.84], [8.76, 5.17, 9.19], [1.63, 2.45, 5.5], [2.53, 9.9, 5.5], [4.31, 7.3, 1.71], [6.08, 8.82, 3.39], [8.5, 10.2, 4.26]], "O": [[8.4, 7.54, 9.85], [0.64, 10.2, 0.24], [6.19, 5.63, 2.84], [6.77, 1.01, 0.6], [2.58, 8.39, 10.53], [10.45, 3.4, 1.6], [3.11, 2.74, 3.52], [2.62, 0.88, 7.11], [0.34, 1.26, 7.25], [1.17, 8.32, 6.88], [0.91, 4.52, 9.73], [2.39, 5.96, 0.47], [6.28, 4.56, 6.06], [4.32, 4.38, 1.7], [7.74, 5.01, 0.8], [6.36, 0.68, 3.21], [3.93, 3.35, 5.64], [0.05, 5.81, 2.48], [10.04, 7.94, 3.71], [0.25, 3.82, 4.07], [4.49, 4.95, 7.76], [0.06, 9.74, 5.38], [10.7, 10.22, 2.78], [2.3, 7.96, 4.15], [9.32, 0.71, 0.92], [10.74, 7.88, 10.15], [4.57, 7.47, 5.31], [9.32, 7.55, 1.18], [8.85, 0.95, 7.02], [3.55, 4.05, 9.94], [2.31, 6.1, 5.96], [6.45, 9.1, 6.04], [8.83, 4.8, 6.12], [6.84, 3.1, 2.37], [10.04, 2.23, 5.44], [2.04, 6.33, 8.59], [8.24, 2.79, 10.34], [6.18, 4.39, 9.71], [3.65, 5.63, 3.78], [5.4, 2.47, 7.58], [3.63, 9.68, 3.24], [4.74, 0.85, 9.58], [8.48, 0.43, 9.34], [4.55, 6.51, 9.96], [0.85, 1.41, 1.77], [0.97, 8.05, 1.67], [7.12, 6.8, 5.0], [8.68, 4.67, 3.21]], "Si": [[7.09, 10.16, 3.58], [5.27, 0.92, 8.03], [9.31, 5.4, 7.56], [2.2, 4.48, 10.75], [10.78, 0.17, 1.42], [3.48, 2.99, 1.95], [5.01, 3.81, 6.74], [4.72, 5.01, 9.36], [3.19, 6.78, 4.8], [10.53, 7.35, 2.29], [4.61, 5.77, 2.48], [9.98, 9.54, 4.07], [4.72, 8.93, 2.21], [10.24, 4.42, 2.86], [6.14, 1.73, 2.02], [1.4, 6.75, 7.13], [1.06, 8.63, 0.17], [7.74, 4.32, 10.21], [7.43, 5.72, 6.15], [4.92, 0.45, 0.26], [7.35, 4.64, 2.31], [6.05, 8.01, 4.92], [3.49, 7.12, 0.19], [8.26, 1.23, 10.7]]}}, "density": {"method": "The volume that VASP's r²SCAN+rVV10 gave after the learned potential's quench.", "known_error": "It was 4% from the measured density (root mean square) in 45 oxide glasses and dense films.", "g_per_cm3": 2.28}, "thermal_conductivity": {"method": "Calculated by the harmonic theory of Allen and Feldman, in r²SCAN+rVV10 without spin, by our plane-wave PAW DFT code. That relaxed the cell's atoms again at its volume, to 0.003 eV/Å, and found its force constants by perturbation theory, at 500 eV and Γ. They were interpolated to 4×4×4 wavevectors, with the long-ranged forces of the Born charges. A mode's diffusivity sums its couplings to the others by the heat flux, and we gave that sum's delta function a Gaussian's standard deviation of 1.8 meV, which is four spacings of the lower half of the modes. The modes have Bose–Einstein statistics, and the structure is frozen at every temperature. Anharmonicity, the long free paths of sound waves, any electrons' heat and a film's interfaces are left out.", "known_error": "It usually reads low, and it failed its check on films. For about 55 bulk oxide glasses at room temperature, it gave a median 0.8 of the measured value, and 0.65 to 1.1 for eight in ten. About a quarter of those were measured as diffusivities, which we multiplied by our own heat capacities. For 19 oxide and nitride films the median was 0.8 too, but that range was 0.5 to 1.6, and it predicted the changes between one laboratory's films no better than assuming none. In–Zn and In–Ga–Zn oxides read 0.45 to 0.75, and no oxide of Hf or Zr could be checked. Other temperatures are nearly unchecked, and the cold values can be much lower still, as Si₃N₄'s was at 100 K.", "at_300_k_w_per_m_k": 0.911, "along_x_y_and_z_at_300_k_w_per_m_k": [1.02, 0.877, 0.84], "by_temperature_w_per_m_k": {"100 K": 0.424, "150 K": 0.605, "200 K": 0.737, "250 K": 0.835, "300 K": 0.911, "400 K": 1.02, "500 K": 1.09, "600 K": 1.14}}, "dielectric_response": {"method": "Perturbation theory in r²SCAN+rVV10 by our DFT code, on a shifted 2×2×2 mesh, with the ions' part from the harmonic modes at Γ. One soft mode can dominate that part in a cell.", "known_error": "These weren't themselves checked against measurements. In 356 oxide cells both constants were a median 2% above those of a method in VASP, whose static constant erred by about 25% against measured oxides. That one was 1.6 to 1.8 times too high for five of nine films with much La or Zr, and only 0.4 to 0.6 of the four highest measured constants, those of Nb₂O₅, SrTa₂O₆, LaLuO₃ and a bismuth borate.", "electronic_dielectric_constant": 2.49, "static_dielectric_constant": 4.42, "mean_born_charges_e": {"B": 2.16, "N": -1.93, "O": -1.67, "Si": 3.22}}, "run_times": ["r²SCAN+rVV10 relaxation, perturbation theory with a field and Allen–Feldman sums in our DFT code (98 atoms): 382 s on 16 vCPUs (AMD EPYC)."]}